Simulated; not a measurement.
{"formula": "BiTiRuO6", "space_group": "P312", "property": "infrared spectrum", "method": {"name": "r²SCAN, from the harmonic vibrations at Γ and the Born charges, with those charges from Berry phases, and with the electronic permittivity in HSE06", "program": "dft", "known_error": "In our tests of r²SCAN on 200 measured infrared and Raman lines of 41 crystals, half of the frequencies were within 1.6% and nine in ten within 7%, soft ones worst, but no intensity was compared with a measurement; none of those tests was on a magnet."}, "notes": ["In our tests HSE06's electronic permittivity was 5% below the measured one in MnO, and 7 to 25% below PBEsol+U's in four oxides.", "By symmetry, the optical modes are 3A1, seen in Raman spectra alone; 5A2, seen in infrared spectra alone; and 8E, seen in both Raman and infrared spectra.", "Only a few kinds of bond are examined in naming a mode's motion, so it may also stretch others.", "The magnetic order has less symmetry than the atoms, and the modes are averaged over its domains, so any splitting that it causes is left out.", "The lines are at their harmonic, transverse frequencies. Stability away from Γ wasn't calculated. Intensities are areas, averaged over directions and for a mole of the formula as it's written. A relative one has the largest as 100, and is null where symmetry forbids the line. Brackets give the direction of the field that is absorbed. Only the main shares of the kinetic energy are given.", "The values leave out spin–orbit coupling.", "The remaining notes are on the crystal's structure and ground state.", "With spin–orbit coupling a gap in r²SCAN is usually too narrow, so it needn't be nearer the real one than the gap without.", "The magnetic orders were compared without spin–orbit coupling, which is strong on Ru, and can change which is lowest.", "r²SCAN can choose the wrong magnetic order, or give one to a crystal that really has none."], "caution": "The crystal's structure or ground state is in some doubt; see the notes after the results.", "structure": {"cell": {"a": 5.147, "c": 4.957}, "sites": [["Bi", "1a", 0, 0, 0], ["Ti", "1d", "1/3", "2/3", 0.5], ["Ru", "1f", "2/3", "1/3", 0.5], ["O", "6l", 0.3692, 0.0012, 0.2837]], "relaxed_in": "r²SCAN", "starting_structure": "a calculated one, made by putting other elements into a structure from the Materials Project or the Crystallography Open Database and relaxing it with the learned potential PET-OMat"}, "values": {"infrared_active_lines": 13, "strongest_line_cm-1": 390, "its_intensity_km_per_mol": 5895, "total_intensity_km_per_mol": 16885, "highest_polar_longitudinal_frequency_cm-1": 716, "lines": [{"frequency_cm-1": 70, "symmetry": "A2 (∥ c)", "relative_intensity": 3, "raman_active": false, "kinetic_energy": "Ru 47%, Ti 26%, Bi 18%"}, {"frequency_cm-1": 106, "symmetry": "A2 (∥ c)", "relative_intensity": 13, "raman_active": false, "kinetic_energy": "Ti 42%, Bi 34%, O 23%"}, {"frequency_cm-1": 107, "symmetry": "E (⊥ c)", "relative_intensity": 17, "raman_active": true, "kinetic_energy": "Bi 53%, O 24%, Ru 17%"}, {"frequency_cm-1": 183, "symmetry": "A2 (∥ c)", "relative_intensity": 7, "raman_active": false, "kinetic_energy": "O 97%"}, {"frequency_cm-1": 222, "symmetry": "E (⊥ c)", "relative_intensity": 0, "raman_active": true, "kinetic_energy": "O 88%"}, {"frequency_cm-1": 274, "symmetry": "E (⊥ c)", "relative_intensity": 72, "raman_active": true, "kinetic_energy": "O 60%, Ti 35%"}, {"frequency_cm-1": 329, "symmetry": "E (⊥ c)", "relative_intensity": 15, "raman_active": true, "kinetic_energy": "O 46%, Ti 35%, Ru 18%"}, {"frequency_cm-1": 337, "symmetry": "A1", "relative_intensity": null, "raman_active": true, "kinetic_energy": "O 100%"}, {"frequency_cm-1": 390, "symmetry": "E (⊥ c)", "relative_intensity": 100, "raman_active": true, "kinetic_energy": "O 71%, Ru 29%"}, {"frequency_cm-1": 423, "symmetry": "A2 (∥ c)", "relative_intensity": 6, "raman_active": false, "kinetic_energy": "O 87%", "motion": "stretches Ti–O"}, {"frequency_cm-1": 432, "symmetry": "E (⊥ c)", "relative_intensity": 8, "raman_active": true, "kinetic_energy": "O 100%", "motion": "stretches Ti–O"}, {"frequency_cm-1": 501, "symmetry": "E (⊥ c)", "relative_intensity": 5, "raman_active": true, "kinetic_energy": "O 100%", "motion": "stretches Ru–O"}, {"frequency_cm-1": 509, "symmetry": "A2 (∥ c)", "relative_intensity": 39, "raman_active": false, "kinetic_energy": "O 63%, Ru 22%", "motion": "stretches Ru–O"}, {"frequency_cm-1": 600, "symmetry": "E (⊥ c)", "relative_intensity": 1, "raman_active": true, "kinetic_energy": "O 90%", "motion": "stretches Ru–O"}, {"frequency_cm-1": 652, "symmetry": "A1", "relative_intensity": null, "raman_active": true, "kinetic_energy": "O 100%", "motion": "stretches Ti–O"}, {"frequency_cm-1": 665, "symmetry": "A1", "relative_intensity": null, "raman_active": true, "kinetic_energy": "O 100%", "motion": "stretches Ru–O"}]}, "ground_state": {"method": "r²SCAN", "program": "dft", "energy_above_hull_meV_per_atom": 0, "magnetic_order": "antiferromagnetic"}, "notes_on_the_results": {"notes": ["The Born charges, as means over directions and each element's atoms, are 5.81 for Bi, 5.88 for Ti, 6.51 for Ru and −3.03 for O. A line's dipole needn't follow from the mean Born charges, since their principal values run from 3.00 to 7.33 for Ti, from 4.99 to 7.27 for Ru and from −4.50 to −0.89 for O.", "The remaining notes are on the crystal's structure and ground state.", "Without a U, the gap in r²SCAN of a compound with moments on an open d shell can be several times too narrow."]}, "run_times": {"this_property": ["r²SCAN finite-difference Γ-point phonons with their ground state (18 atoms, 180 k-points, spin-polarised): 10 min on 16 vCPUs (AMD EPYC).", "r²SCAN single point with Berry-phase polarisation, 28 runs (18 atoms, 252 k-points, spin-polarised): 19 to 73 s each on 16 vCPUs, summing to 25 min.", "HSE06 single point (18 atoms, 36 k-points, spin-polarised): 41 s on 16 vCPUs (AMD EPYC).", "HSE06 DFPT permittivity and Born charges with their ground state (18 atoms, 36 k-points, further k-points of its own for the field's response, spin-polarised): 12 min on 32 vCPUs (AMD EPYC).", "Together these used 16 vCPU-hours."]}}